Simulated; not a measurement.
{"formula": "Ca2Sb2O2Se3", "space_group": "C2/m", "property": "infrared spectrum", "method": {"name": "r²SCAN, from the harmonic vibrations at Γ and the Born charges", "program": "dft", "known_error": "In our tests of r²SCAN on 200 measured infrared and Raman lines of 41 crystals, half of the frequencies were within 1.6% and nine in ten within 7%, soft ones worst, but no intensity was compared with a measurement."}, "notes": ["By symmetry, the optical modes are 8Ag + 4Bg, seen in Raman spectra alone; and 4Au + 8Bu, seen in infrared spectra alone.", "Only a few kinds of bond are examined in naming a mode's motion, so it may also stretch others.", "The lines are at their harmonic, transverse frequencies. Stability away from Γ wasn't calculated. Intensities are areas, averaged over directions and for a mole of the formula as it's written. A relative one has the largest as 100, and is null where symmetry forbids the line. Brackets give the direction of the field that is absorbed. Only the main shares of the kinetic energy are given.", "The values leave out spin–orbit coupling."], "caution": "The crystal's structure or ground state is in some doubt; see the notes after the results.", "values": {"infrared_active_lines": 12, "strongest_line_cm-1": 36, "its_intensity_km_per_mol": 2094, "total_intensity_km_per_mol": 6997, "highest_polar_longitudinal_frequency_cm-1": 619, "lines": [{"frequency_cm-1": 36, "symmetry": "Au (∥ b)", "relative_intensity": 100, "raman_active": false, "kinetic_energy": "Se 55%, Sb 44%", "motion": "stretches Sb–Se"}, {"frequency_cm-1": 60, "symmetry": "Bu (⊥ b)", "relative_intensity": 18, "raman_active": false, "kinetic_energy": "Se 78%, Ca 15%"}, {"frequency_cm-1": 67, "symmetry": "Bg", "relative_intensity": null, "raman_active": true, "kinetic_energy": "Sb 63%, Se 32%", "motion": "shifts SbO groups"}, {"frequency_cm-1": 86, "symmetry": "Ag", "relative_intensity": null, "raman_active": true, "kinetic_energy": "Se 74%, Sb 19%"}, {"frequency_cm-1": 91, "symmetry": "Ag", "relative_intensity": null, "raman_active": true, "kinetic_energy": "Sb 44%, Se 42%"}, {"frequency_cm-1": 96, "symmetry": "Bg", "relative_intensity": null, "raman_active": true, "kinetic_energy": "Se 67%, Sb 32%", "motion": "stretches Sb–Se"}, {"frequency_cm-1": 109, "symmetry": "Bu (⊥ b)", "relative_intensity": 18, "raman_active": false, "kinetic_energy": "Se 67%, Sb 17%"}, {"frequency_cm-1": 113, "symmetry": "Au (∥ b)", "relative_intensity": 1, "raman_active": false, "kinetic_energy": "Ca 71%"}, {"frequency_cm-1": 121, "symmetry": "Ag", "relative_intensity": null, "raman_active": true, "kinetic_energy": "Sb 72%", "motion": "shifts SbO groups"}, {"frequency_cm-1": 123, "symmetry": "Bu (⊥ b)", "relative_intensity": 37, "raman_active": false, "kinetic_energy": "Se 63%, Sb 19%, Ca 17%", "motion": "stretches Sb–Se"}, {"frequency_cm-1": 140, "symmetry": "Au (∥ b)", "relative_intensity": 0, "raman_active": false, "kinetic_energy": "Se 99%", "motion": "stretches Sb–Se"}, {"frequency_cm-1": 143, "symmetry": "Bu (⊥ b)", "relative_intensity": 9, "raman_active": false, "kinetic_energy": "Ca 49%, Sb 37%", "motion": "stretches Sb–Se"}, {"frequency_cm-1": 156, "symmetry": "Bu (⊥ b)", "relative_intensity": 0, "raman_active": false, "kinetic_energy": "Se 94%", "motion": "stretches Sb–Se"}, {"frequency_cm-1": 158, "symmetry": "Bg", "relative_intensity": null, "raman_active": true, "kinetic_energy": "Ca 90%"}, {"frequency_cm-1": 159, "symmetry": "Ag", "relative_intensity": null, "raman_active": true, "kinetic_energy": "Se 49%, Ca 38%", "motion": "stretches Sb–Se"}, {"frequency_cm-1": 198, "symmetry": "Ag", "relative_intensity": null, "raman_active": true, "kinetic_energy": "Ca 56%, Sb 30%", "motion": "stretches Sb–Se"}, {"frequency_cm-1": 220, "symmetry": "Bu (⊥ b)", "relative_intensity": 9, "raman_active": false, "kinetic_energy": "Ca 66%, Sb 30%"}, {"frequency_cm-1": 227, "symmetry": "Ag", "relative_intensity": null, "raman_active": true, "kinetic_energy": "Ca 81%"}, {"frequency_cm-1": 328, "symmetry": "Ag", "relative_intensity": null, "raman_active": true, "kinetic_energy": "O 96%", "motion": "turns SbO groups"}, {"frequency_cm-1": 335, "symmetry": "Bu (⊥ b)", "relative_intensity": 33, "raman_active": false, "kinetic_energy": "O 87%", "motion": "turns SbO groups"}, {"frequency_cm-1": 341, "symmetry": "Au (∥ b)", "relative_intensity": 45, "raman_active": false, "kinetic_energy": "O 85%", "motion": "turns SbO groups"}, {"frequency_cm-1": 360, "symmetry": "Bg", "relative_intensity": null, "raman_active": true, "kinetic_energy": "O 93%", "motion": "turns SbO groups"}, {"frequency_cm-1": 559, "symmetry": "Bu (⊥ b)", "relative_intensity": 63, "raman_active": false, "kinetic_energy": "O 91%", "motion": "stretches Sb–O"}, {"frequency_cm-1": 607, "symmetry": "Ag", "relative_intensity": null, "raman_active": true, "kinetic_energy": "O 91%", "motion": "stretches Sb–O"}]}, "structure": {"cell": {"a": 12.988, "b": 3.924, "c": 9.194, "beta": 122.1}, "sites": [["Ca", "4i", 0.1129, 0, 0.4014], ["Sb", "4i", 0.305, 0, 0.8567], ["O", "4i", 0.3133, 0, 0.648], ["Se", "2a", 0, 0, 0], ["Se", "4i", 0.3758, 0, 0.3034]], "relaxed_in": "r²SCAN", "starting_structure": "a calculated one, made by putting other elements into a structure from the Materials Project or the Crystallography Open Database and relaxing it with the learned potential PET-OMat"}, "ground_state": {"method": "r²SCAN", "program": "dft", "energy_above_hull_meV_per_atom": 4, "magnetic_order": "none"}, "notes_on_the_results": {"notes": ["The Born charges, as means over directions and each element's atoms, are 3.00 for Ca, 4.96 for Sb, −2.50 for O and −3.64 for Se. A line's dipole needn't follow from the mean Born charges, since their principal values run from 2.49 to 3.62 for Ca, from 2.25 to 7.54 for Sb, from −3.21 to −1.92 for O and from −5.61 to −1.18 for Se.", "The remaining notes are on the crystal's structure and ground state.", "In r²SCAN, a gap as narrow as this crystal's is often half the real one, or less."]}, "run_times": {"this_property": ["r²SCAN DFPT Γ-point phonons, permittivity and Born charges with their ground state (9 atoms, 120 k-points, further k-points of its own for the field's response): 83 s on 16 vCPUs (AMD EPYC).", "r²SCAN DFPT Γ-point phonons with their ground state (9 atoms, 450 k-points): 82 s on 16 vCPUs (AMD EPYC).", "Together these used 44 vCPU-minutes."]}}